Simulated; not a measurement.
{"formula": "V5Te8", "space_group": "P-3m1", "property": "phonon-limited electrical resistivity", "method": {"name": "An attempt at harmonic phonons and their coupling to each spin's electrons by linear response in PBEsol, without spin–orbit coupling", "program": "dft", "known_error": "It leaves out magnons and disorder of the spins, and in our tests it gave 0.24 to 0.79 times the measured resistivities of seven magnets that are ordered at 300 K, and Fe's current a polarisation of 21%, against 77% measured in a film (arXiv:2412.20531)."}, "notes": ["The second relaxation and the linear response have no dispersion forces.", "It's in PBEsol since we don't run r²SCAN's linear response on magnets.", "The remaining notes are on the crystal's structure and ground state.", "r²SCAN+rVV10 can give a metal moments that are too large, or that the real one lacks, and can choose the wrong order.", "r²SCAN's large moments on V made several metals' volumes over 5% too large in our tests."], "caution": "The crystal's structure or ground state is in some doubt; see the notes after the results.", "structure": {"cell": {"a": 7.76, "c": 6.268}, "sites": [["V", "1a", 0, 0, 0], ["V", "1b", 0, 0, 0.5], ["V", "3e", 0.5, 0, 0], ["Te", "2d", "1/3", "2/3", 0.2515], ["Te", "6i", 0.1682, 0.8318, 0.7461]], "relaxed_in": "r²SCAN+rVV10", "starting_structure": "a guess, made by putting other elements into another crystal's structure, and relaxing or resizing it with learned potentials"}, "values": {"resistivity_300K_microohm_cm": null}, "ground_state": {"method": "r²SCAN+rVV10", "program": "dft", "energy_above_hull_meV_per_atom": 57, "magnetic_order": "ferromagnetic"}, "notes_on_the_results": {"notes": ["No value is given. In PBEsol it has an imaginary harmonic phonon, of 13.4i meV at Γ. In this magnetic order the crystal may distort, or be held by its atoms' own motion, or the functional may be wrong. In that phonon, V has 71% of the atoms' mean square displacement and Te 29%. That displacement is 71% in the plane of a and b and 29% along c. Of the mean square motion between V and its nearest neighbours (Te), 9% is along the bonds and the rest across them. The run stops at the first phonon past about 2.5i meV, so any that it hadn't reached may be more strongly imaginary. For the linear response, the crystal was first relaxed again in PBEsol, where its volume is 6.4% smaller. The moments within its atoms' spheres are 23% below the ground state's, and its net moment is 8.21 μB per formula unit, against the ground state's 9.24.", "The remaining notes are on the crystal's structure and ground state.", "The search of magnetic orders also led to another form, with space group C2/m and 25.16 Å³ per atom, which is 3 meV per atom lower.", "Another structure of this formula, one from the Materials Project in space group C2/m, lies 40 meV per atom below the crystal."]}, "run_times": {"this_property": ["PBEsol single point (13 atoms, 36 k-points, spin-polarised): 8 s on 4 vCPUs (Intel Xeon).", "PBEsol single point (13 atoms, 384 k-points, spin-polarised): 28 s on 16 vCPUs (Intel Xeon).", "PBEsol relaxation (13 atoms, 150 k-points, spin-polarised, 6 steps): 30 s on 16 vCPUs (Intel Xeon).", "PBEsol DFPT electron–phonon coupling with its ground state and Boltzmann resistivity, stopped early after an imaginary phonon (13 atoms, 72 k-points, 9-point q-mesh, spin-polarised): 4.4 min on 60 vCPUs (Intel Xeon).", "Together these used 4.7 vCPU-hours."]}}